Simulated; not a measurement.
{"formula": "Ca2Au2Pb", "space_group": "P4/mbm", "property": "Mössbauer parameters", "of": {"nucleus": "197Au"}, "method": {"name": "r²SCAN", "program": "dft", "known_error": "Those of linear gold(I) were 11 to 38% too small, and those of square-planar gold(III) up to 1.9 mm/s off, most of all where the measured one is near zero."}, "notes": ["Spin–orbit coupling is left out, which can move the gradients at and beside Au and Pb. In our tests it moved some heavy elements' by next to nothing, and Bi's in Bi₂Se₃ by over half.", "The line was fitted to shifts from −1.47 to +2.45 mm/s, so one outside that range may be further off."], "values": {"sites": {"Au": {"isomer_shift_mm_per_s": null, "quadrupole_splitting_mm_per_s": 2.55, "Vzz_1e21_V_per_m2": 23.8, "asymmetry": 0.27, "Vzz_axis": "along c"}}}, "structure": {"cell": {"a": 8.086, "c": 3.808}, "sites": [["Ca", "4g", 0.1738, 0.6738, 0], ["Au", "4h", 0.3771, 0.8771, 0.5], ["Pb", "2b", 0, 0, 0.5]], "relaxed_in": "r²SCAN", "starting_structure": "a measured one from the Crystallography Open Database"}, "ground_state": {"method": "r²SCAN", "program": "dft", "energy_above_hull_meV_per_atom": 0, "magnetic_order": "none"}, "notes_on_the_results": {"notes": ["The parameters are for atoms at rest. Velocities are for the γ ray of 77.3 keV. The splitting has the sign of eQVzz, for the ground level's tabulated quadrupole moment Q of +547 mb (Stone, IAEA, INDC(NDS)-0833, 2021).", "At Au the isomer shift comes out as +6.09 mm/s.", "By Löwdin's projections in the DFT code, Au's d orbitals hold 9.70 electrons, and dxy + dx²−y² − (dxz + dyz)/2 − dz² is 0.00, with z along the axis of Vzz. These counts move charge from anions to cations, so they compare only between sites with like neighbours, and to about 0.03 electron. A positive imbalance makes Vzz more positive, but uneven p orbitals, which aren't counted, often outweigh it.", "The isomer shift is against a source in Pt, from the density at the nucleus by a straight line that is fitted to the measured shifts of 12 sites. It misses those by nearly a fifth of their range, so the shift isn't given as a value."]}, "run_times": {"this_property": ["r²SCAN single point with electric field gradients (10 atoms, 1,470 k-points): 88 s on 4 vCPUs (Intel Xeon).", "r²SCAN single point with electric field gradients on a coarser k-mesh as a check (10 atoms, 704 k-points): 15 s on 4 vCPUs (AMD EPYC).", "r²SCAN single point (10 atoms, 350 k-points): 25 s on 4 vCPUs (AMD EPYC).", "Together these used 8.5 vCPU-minutes."]}}